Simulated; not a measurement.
{"formula": "MnFeGe", "space_group": "P6_3/mmc", "property": "magnetic ground state among collinear orders", "method": {"name": "r²SCAN", "program": "dft", "known_error": "On metals of V to Ni other than oxides and halides in our tests, it told rightly whether a magnet has a net moment or is an antiferromagnet in 82 of 96, made strong magnets' net moments 14% too large on average, and gave moments to 13 of 22 that have no magnetic order. Its competing phases and elements may have used any of our builds. Put on one zero, their energies agreed within 0.13 meV per atom in nine of ten, but about one magnetic run in fifty ended in another state."}, "notes": ["The moments are spins alone, and a site's is that within a sphere whose radius is about 0.4 of its atom's shortest bond.", "Moments that are too large can reverse the polarisation's sign, as they do in iron.", "A crystal with this formula and space group has been made, but this one began from another, predicted structure, and needn't have the same arrangement of atoms.", "r²SCAN puts the magnetic metals Cr, Fe and Co too low in energy beside many of their compounds, so one that has been made can seem unstable, most of all where that element is among its competing phases.", "In our tests r²SCAN made most magnetic metals' net moments too large, a few by over half. A weak moment can be several times too large, and even a large one may not be real.", "r²SCAN's large moments on Mn made several metals' volumes over 5% too large in our tests."], "caution": "Some of these results are doubtful; see the notes after them.", "structure": {"cell": {"a": 4.238, "c": 5.076}, "sites": [["Mn", "2c", "1/3", "2/3", 0.25], ["Fe", "2a", 0, 0, 0], ["Ge", "2d", "1/3", "2/3", 0.75]], "relaxed_in": "r²SCAN", "starting_structure": "a calculated one from the Open Quantum Materials Database"}, "values": {"magnetic_order": "ferromagnetic", "kind_of_order_is_decided_in_this_method": true, "net_moment_μB_per_formula_unit": 5.7, "magnetisation_T": 1.68, "site_moments_μB": {"Mn": 3.18, "Fe": 2.64, "Ge": -0.12}, "spin_polarisation_at_fermi_level_percent": -37, "list_of_orders": [{"order": "parallel spins", "energy_meV_per_magnetic_atom": 0}, {"order": "spins opposed in none of the Fe–Fe pairs at 2.54 Å, 2/3 of the Fe–Mn pairs at 2.76 Å and 2/3 of the Mn–Mn pairs at 3.53 Å", "energy_meV_per_magnetic_atom": 63}, {"order": "spins opposed in none of the Fe–Fe pairs at 2.54 Å, 1/3 of the Fe–Mn pairs at 2.76 Å and 1/3 of the Mn–Mn pairs at 3.53 Å", "energy_meV_per_magnetic_atom": 69}, {"order": "spins opposed in all of the Fe–Fe pairs at 2.54 Å, half of the Fe–Mn pairs at 2.76 Å and 1/3 of the Mn–Mn pairs at 3.53 Å", "energy_meV_per_magnetic_atom": 195}, {"order": "Fe opposed to Mn (spins opposed in none of the Fe–Fe pairs at 2.54 Å, all of the Fe–Mn pairs at 2.76 Å and none of the Mn–Mn pairs at 3.53 Å)", "energy_meV_per_magnetic_atom": 264}]}, "ground_state": {"method": "r²SCAN", "program": "dft", "energy_above_hull_meV_per_atom": 84}, "notes_on_the_results": {"notes": ["By their coarse meshes of k-points, the list's energies can be several meV off.", "The polarisation is averaged over about 0.1 eV, and is negative since it favours the minority spin.", "The crystal lies 84 meV per atom above another structure of this formula, one built by analogy with a form of MnNiGe, in space group Pnma.", "This is the lowest state found from ten collinear starts. The list's distances and energies, per Mn or Fe atom, are from rougher runs with fewer k-points, on the structure relaxed from parallel spins. With the two compared states relaxed and with the full k-points, the best other state lies 45 meV per Mn or Fe atom higher. The list leaves out further states, from +94 up.", "The best other state, which lay at +63 meV per Mn or Fe atom in the rougher runs, has relaxed into a structure that differs from the ground state's by a strain of up to 3.5% and shifts of up to 0.04 Å. A start with parallel spins that is relaxed from there reaches no clearly lower form."]}}